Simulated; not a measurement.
{"formula": "Sc2Mo3O12", "space_group": "Pbcn", "property": "point defect", "of": {"defect": "F on O's site", "site": ["O", "8d", 0.1709, 0.3638, 0.2049]}, "method": {"name": "HSE06 supercell at one k-point, with the atoms held where r²SCAN left them after a search in PBEsol, and corrected for its size", "program": "VASP 6.6.1, with our DFT code for the band gap and the permittivities, and pydefect 0.10.1 for the correction", "known_error": "Twenty donors' levels were 0.13 eV from measured ones on average, but the eight deeper than 0.1 eV were 0.3 off and the worst 1.2."}, "notes": ["Each charge's spin was chosen at a k-point that splits degenerate levels, and in PBEsol unless another came close there, so a higher one may be the true one. Only the nearest neighbours are listed, so longer bonds may be left out.", "In such a compound of Mo, HSE06's gap may be too wide as well as too narrow, and the levels' depths err with it.", "The remaining notes are on the crystal's structure and ground state.", "In a wide-gap oxide of Ti, V, Nb, Ta, Mo or W, the gap in r²SCAN is typically 0 to 15% below the measured edge of absorption, by our tests."], "caution": "Some of these results are doubtful; see the notes after them.", "values": {"host_band_gap_eV": 5.14, "stable_charges": null, "transition_levels": [{"charges": "+1/0", "above_valence_band_eV": 4.01, "below_conduction_band_eV": 1.13}, {"charges": "0/-1", "above_valence_band_eV": null, "below_conduction_band_eV": null}]}, "structure": {"cell": {"a": 13.296, "b": 9.591, "c": 9.686}, "sites": [["Sc", "8d", 0.119, 0.2492, 0.0349], ["Mo", "4c", 0, 0.9753, 0.25], ["Mo", "8d", 0.1447, 0.3968, 0.3804], ["O", "8d", 0.0275, 0.3231, 0.4225], ["O", "8d", 0.0592, 0.13, 0.8749], ["O", "8d", 0.0909, 0.0824, 0.1706], ["O", "8d", 0.1402, 0.4216, 0.9074], ["O", "8d", 0.1709, 0.3638, 0.2049], ["O", "8d", 0.2386, 0.3226, 0.4859]], "relaxed_in": "r²SCAN", "starting_structure": "a calculated one from the Materials Project"}, "ground_state": {"method": "r²SCAN", "program": "our DFT code", "energy_above_hull_meV_per_atom": 0, "magnetic_order": "none"}, "notes_on_the_results": {"notes": ["Charges from +1 to −1 were calculated, in a supercell of 68 atoms whose images lie 9.6 Å apart. There, at one mean-value k-point, away from Γ, VASP relaxed 14 defect structures with PBEsol, and then, with r²SCAN, the best at each charge that the defect held. A relaxation stops, often at its first step in the second functional, once it is predicted to gain under 4 meV more in the first or 8 meV in the second, and that gain is counted. One that runs out of steps may have up to 50 meV left. The size correction (after Kumagai and Oba) uses a static permittivity of 8.4 to 9.1 by axis. Of three sites it is on the one that is lowest at a charge of +1, by 0.00 and 0.09 eV in PBEsol. Its other charges were started only there, and on another site its levels may differ. Of the six sites that O has, only three were calculated.", "VASP then ran HSE06 on three of the defect's structures and on the perfect cell, with the atoms held. Those are the states that were stable in r²SCAN or might become so, and the hybrid hasn't tested any other charge. The valence-band top is the perfect cell's highest level, moved by r²SCAN's step from its k-point to the true top, and the gap of 5.1 eV is HSE06's by our DFT code.", "The study in r²SCAN has these doubts. At a charge of −1, but for the move of the conduction-band bottom to HSE06's, electrons are bound hardly more deeply than in the perfect crystal, if at all, and may lie on the host. So that charge isn't counted. Whether a charge more negative than 0 is stable isn't known, since that turns on an energy that this method can't give. The hybrid ran only on its structures, so a level beside a charge of −1 isn't settled here either.", "As the Fermi level rises through the gap, the defect's charge seems to go from +1 to 0, then −1. (+1/0) lies 4.01 eV above the valence-band top and 1.13 eV below the conduction-band bottom. (0/−1) isn't settled, and came out 4.95 eV above the valence-band top and 0.19 eV below the conduction-band bottom.", "Counting from the valence-band top, the study from r²SCAN's energies, in the same gap, has (+1/0) at 4.09 eV; (0/−1) at 4.81 eV. Not all of that study's levels are settled.", "At a charge of +1, it has 1 Mo at 1.90 Å and 1 Sc at 2.25 Å, where O had 1 Mo at 1.76 Å and 1 Sc at 2.10 Å. At a charge of 0, with one unpaired electron and 82% of the atoms' spin on one Mo, it has 1 Mo at 1.96 Å and 1 Sc at 2.17 Å, where O had 1 Mo at 1.76 Å and 1 Sc at 2.10 Å. At a charge of −1, with two unpaired electrons and 81% of the atoms' spin on one Mo, it has 1 Mo at 2.02 Å and 1 Sc at 2.10 Å, where O had 1 Mo at 1.76 Å and 1 Sc at 2.10 Å, and lies 0.3 Å off the site.", "At a charge of −1, HSE06 leaves a force of 1.2 eV/Å, net of any in the perfect cell, on an atom, so that state might gain up to some tenths of an eV by relaxing."]}, "run_times": {"this_property": ["Our DFT code, r²SCAN single point (68 atoms, 8 k-points): 30 s on 4 vCPUs (Intel Xeon 6975P-C).", "Our DFT code, HSE06 single point with band energies (68 atoms, 4 k-points, bands at 4 k-points): 8.2 min on 32 vCPUs (AMD EPYC).", "Our DFT code, r²SCAN single point with band energies (68 atoms, 3×3×3 k-mesh, bands at 4 k-points): 43 s on 4 vCPUs (AMD EPYC 9R45).", "Our DFT code, r²SCAN DFPT Γ-point phonons, permittivity and Born charges with their ground state (68 atoms, 8 k-points, further k-points of its own for the field's response): 12 s on one H100 GPU.", "pydefect, finite-size charge corrections, 16 runs: 2 to 3 s each on 4 vCPUs (AMD EPYC), summing to 33 s.", "Its runs, timed or not, include those on the perfect crystal, and the semilocal search for the defect's structures."]}}